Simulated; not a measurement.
{"formula": "CrNiRu3", "space_group": "P2_1/m", "property": "electric field gradients and quadrupole couplings", "method": {"name": "r²SCAN", "program": "our DFT code", "known_error": "In our tests on 74 crystals, none a known magnet or with a U, 83 quadrupole couplings lay typically 10% from the measured ones, but small ones can be far off, and in four salts with nearly degenerate d orbitals Fe's Mössbauer splittings were mostly 1.6 to 3 times too large."}, "notes": ["The gradients are for atoms at rest. Vzz is the tensor's principal value of largest size. A coupling is the size of eQVzz/h, for the isotope's tabulated quadrupole moment Q (Stone, IAEA, INDC(NDS)-0833, 2021). A site's number counts its element's sites in the structure's order.", "The gradient at Ni is less sure than the known error says. In our repeats of gradients over 0.3 × 10²¹ V/m² that passed our other checks, our DFT code's and VASP's sizes differed by over a quarter at 17 of 48 sites of Ni and 12 of 44 of Ir, against 4% of all others.", "The gradients are those of the magnetic state, whose order, uneven filling of the orbitals or slight distortion can give a site a gradient or an asymmetry that the structure's symmetry forbids. Where it makes a site's atoms differ, the largest is given. An NQR line leaves out the hyperfine field of that order, which would split it.", "The remaining notes are on the crystal's structure and ground state.", "r²SCAN puts the magnetic metals Cr, Fe and Co too low in energy beside many of their compounds, so one that has been made can seem unstable, most of all where that element is among its competing phases.", "r²SCAN can give a metal moments that are too large, or that the real one lacks, and can choose the wrong order."], "caution": "Some of these results are doubtful; see the notes after them.", "structure": {"cell": {"a": 4.618, "b": 4.194, "c": 6.986, "beta": 109.15}, "sites": [["Cr", "2e", 0.0614, 0.25, 0.302], ["Ni", "2e", 0.4685, 0.25, 0.0948], ["Ru", "2e", 0.2752, 0.25, 0.7101], ["Ru", "2e", 0.6677, 0.25, 0.493], ["Ru", "2e", 0.8562, 0.25, 0.8993]], "relaxed_in": "r²SCAN", "starting_structure": "a calculated one from the Alexandria database"}, "values": {"sites": {"Cr": {"Vzz_1e21_V_per_m2": -1.18, "asymmetry": 0.63, "Vzz_axis": "along b", "isotope": "53Cr", "quadrupole_coupling_size_MHz": 4.29, "highest_NQR_line_MHz": 2.28}, "Ni": {"Vzz_1e21_V_per_m2": -0.75, "asymmetry": 0.61, "isotope": "61Ni", "quadrupole_coupling_size_MHz": 2.95, "highest_NQR_line_MHz": 1.56}, "Ru1": {"Vzz_1e21_V_per_m2": 1.46, "asymmetry": 0.17, "isotope": "101Ru", "quadrupole_coupling_size_MHz": 16.3, "highest_NQR_line_MHz": 4.85}, "Ru2": {"Vzz_1e21_V_per_m2": -2.7, "asymmetry": 0.62, "isotope": "101Ru", "quadrupole_coupling_size_MHz": 30.0, "highest_NQR_line_MHz": 8.46}, "Ru3": {"Vzz_1e21_V_per_m2": 2.08, "asymmetry": 0.11, "isotope": "101Ru", "quadrupole_coupling_size_MHz": 23.2, "highest_NQR_line_MHz": 6.93}}}, "ground_state": {"method": "r²SCAN", "program": "our DFT code", "energy_above_hull_meV_per_atom": 72, "magnetic_order": "ferrimagnetic"}, "notes_on_the_results": {"notes": ["By Löwdin's projections, Cr's d orbitals hold 5.00 electrons, and dxy + dx²−y² − (dxz + dyz)/2 − dz² is −0.01, with z along the axis of Vzz. These counts move charge from anions to cations, so they compare only between sites with like neighbours, and to about 0.03 electron. A positive imbalance makes Vzz more positive, but uneven p orbitals, which aren't counted, often outweigh it.", "At Ni, Ru1, Ru2 and Ru3, a coarser mesh of k-points may change the gradient by up to a quarter, or by 0.04 × 10²¹ V/m² where it is small."]}, "run_times": {"this_property": ["Our DFT code, r²SCAN single point with electric field gradients, 2 runs (10 atoms, spin-polarised): 2.3 min (1,400 k-points) and 5.2 min (3,000 k-points) on 16 vCPUs (AMD EPYC).", "Our DFT code, r²SCAN single point (10 atoms, 720 k-points, spin-polarised): 88 s on 16 vCPUs (AMD EPYC).", "Together these used 2.4 vCPU-hours."]}}